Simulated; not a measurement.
{"material": "amorphous Al₀.₈B₀.₂O₁.₅ on AlGaAs₂", "family": "amorphous insulators on silicon, germanium and other cubic channels", "design": {"channel": "AlGaAs2", "host": "Al", "guest": "B", "share": 0.2, "nitrogen": 0}, "what": "one cell of amorphous Al₀.₈B₀.₂O₁.₅", "formula": "Al40B10O75", "method": "Quenched from the melt with the learned potential PET-MAD, which also gave the vibrations, and relaxed with its cell in r²SCAN (our DFT code). The gap with vibrations is from one snapshot, so its difference from the gap at rest is noisy. A gap is at Γ. It passes over one filled level for every 20 anions, and up to as many empty ones that are spread over fewer than ten atoms. Our DFT code is version 0.2.0, and VASP is version 6.6.1, in our patched build r10. PET-MAD gives forces in two ways, as the gradient of its energy and by a quicker direct prediction, which needn't agree with it. This cell was quenched with the gradient, and the glasses in the method's own check against measurements with the direct forces. The optical permittivity is from r²SCAN in VASP.", "check_against_measurements": {"summary": "This method failed its check, against internal photoemission from one group on 12 channels and photoemission from seven groups on silicon. Between channels, a change in the insulator's conduction edge over the channel's valence edge was 0.68 eV off (root mean square), where 0.5 was allowed and predicting no change gives 0.70. A change of insulator was 0.69 eV off for electrons, against 0.64, and 0.87 for holes, against 0.92. Without silica, both were about twice as far off as predicting no change. Against internal photoemission, the conduction edges of insulators other than silica lay 0.5 eV too low on silicon, on average, and 0.5 eV too high on germanium. Barriers for holes were 0.7 eV too high on average, and Al₂O₃'s and HfO₂'s on silicon 0.9 to 2.3 eV too high. Nine of the alloy channels weren't compared, SiGe among them. The channel's gap, which the barrier for electrons subtracts, is unchecked, as are the density, the permittivity and the bonds.", "properties": {}}, "caveats": ["By our own rule, a cell is partly crystallised if its cations' strongest Bragg peak is over half a perfect crystal's. Glassy ones have 0.15 to 0.4 of it, and some lie between.", "The hybrid's gaps of these glasses can miss those of real films by about 2 eV either way. Silica's is 9.9 eV against a measured 8.9 (Afanas'ev and Stesmans, 2000)."], "quench_ps": 14.4, "partly_crystallised": false, "density_g_cm3": 2.676, "optical_permittivity_zz": 2.494, "gap_ev": {"r2scan": 4.365, "hse06": 5.487, "dielectric_dependent_pbe0": 7.758, "dielectric_dependent_pbe0_with_vibrations": 7.675}, "cations": {"Al": {"anions_around": 4.425, "median_bond_angstrom": 1.803}, "B": {"anions_around": 3.0, "median_bond_angstrom": 1.37}}, "largest_force_left_ev_angstrom": 0.022, "structure_from_learned_potential": {"lattice_angstrom": [[11.4, 0.0, 0.0], [0.0, 11.4, 0.0], [0.0, 0.0, 11.4]], "sites_fractional": [["O", 0.6219, 0.6667, 0.0475], ["O", 0.3626, 0.8945, 0.3028], ["B", 0.7142, 0.9463, 0.0323], ["O", 0.8161, 0.8689, 0.7322], ["Al", 0.7728, 0.6062, 0.0509], ["O", 0.2528, 0.4103, 0.6023], ["O", 0.9828, 0.722, 0.7763], ["Al", 0.4855, 0.257, 0.4901], ["Al", 0.8658, 0.1966, 0.2972], ["O", 0.9739, 0.0664, 0.6033], ["O", 0.9816, 0.2854, 0.6818], ["O", 0.4047, 0.4889, 0.7943], ["Al", 0.612, 0.2245, 0.2461], ["Al", 0.384, 0.4736, 0.6371], ["O", 0.5577, 0.0828, 0.8001], ["Al", 0.9051, 0.5679, 0.8004], ["O", 0.016, 0.8402, 0.517], ["B", 0.8624, 0.9338, 0.2811], ["O", 0.3968, 0.8437, 0.5021], ["Al", 0.1607, 0.5587, 0.3182], ["O", 0.9445, 0.8445, 0.2885], ["O", 0.0358, 0.6473, 0.3074], ["O", 0.7926, 0.0328, 0.047], ["Al", 0.0716, 0.0929, 0.2343], ["O", 0.4681, 0.8544, 0.9228], ["O", 0.8991, 0.0447, 0.2645], ["Al", 0.3399, 0.7755, 0.9702], ["O", 0.4786, 0.4077, 0.5342], ["O", 0.6775, 0.5175, 0.4336], ["O", 0.2762, 0.668, 0.3519], ["O", 0.0209, 0.6312, 0.542], ["Al", 0.5305, 0.7064, 0.6781], ["Al", 0.4811, 0.9564, 0.7996], ["O", 0.5532, 0.8601, 0.6998], ["O", 0.763, 0.2777, 0.2097], ["O", 0.5033, 0.1194, 0.2025], ["Al", 0.355, 0.1578, 0.1655], ["Al", 0.2855, 0.7809, 0.2372], ["O", 0.7454, 0.9011, 0.2877], ["O", 0.8882, 0.2412, 0.4373], ["Al", 0.9745, 0.73, 0.1727], ["O", 0.2159, 0.8693, 0.9477], ["Al", 0.9674, 0.7313, 0.4186], ["B", 0.2264, 0.1423, 0.9729], ["O", 0.1688, 0.2387, 0.0271], ["O", 0.6628, 0.7072, 0.6001], ["Al", 0.6436, 0.0573, 0.4693], ["O", 0.4576, 0.5265, 0.0391], ["Al", 0.2249, 0.3829, 0.061], ["O", 0.3227, 0.0997, 0.0264], ["Al", 0.3265, 0.7011, 0.4967], ["O", 0.5519, 0.3097, 0.357], ["Al", 0.9891, 0.2201, 0.5481], ["Al", 0.9296, 0.0525, 0.9846], ["O", 0.2207, 0.0061, 0.5207], ["O", 0.5604, 0.6668, 0.8246], ["O", 0.6845, 0.111, 0.3285], ["O", 0.5356, 0.9622, 0.3916], ["O", 0.2522, 0.4553, 0.9321], ["O", 0.7992, 0.1388, 0.7533], ["O", 0.9537, 0.9698, 0.8582], ["Al", 0.4679, 0.4176, 0.1437], ["Al", 0.7295, 0.7421, 0.2917], ["O", 0.6508, 0.4625, 0.9031], ["O", 0.9939, 0.2276, 0.1998], ["O", 0.8142, 0.706, 0.4216], ["Al", 0.2249, 0.1359, 0.4221], ["B", 0.9726, 0.5559, 0.6222], ["O", 0.3659, 0.1823, 0.451], ["O", 0.3124, 0.6529, 0.8833], ["O", 0.1713, 0.502, 0.168], ["B", 0.3112, 0.5347, 0.8729], ["B", 0.0677, 0.5147, 0.0969], ["O", 0.5992, 0.3395, 0.1276], ["Al", 0.6054, 0.9899, 0.2438], ["Al", 0.8934, 0.2638, 0.7967], ["Al", 0.0699, 0.7598, 0.6494], ["O", 0.8344, 0.4086, 0.831], ["O", 0.7762, 0.4615, 0.1046], ["O", 0.0751, 0.0716, 0.3875], ["O", 0.5923, 0.1691, 0.5655], ["B", 0.7111, 0.3966, 0.8273], ["O", 0.9338, 0.206, 0.9434], ["O", 0.1771, 0.4452, 0.4128], ["Al", 0.1019, 0.8847, 0.0515], ["Al", 0.7516, 0.6076, 0.5233], ["O", 0.7327, 0.9712, 0.5497], ["Al", 0.51, 0.6497, 0.1637], ["Al", 0.6024, 0.7735, 0.9376], ["O", 0.1772, 0.1014, 0.874], ["O", 0.965, 0.82, 0.0279], ["O", 0.2226, 0.7454, 0.5974], ["B", 0.4307, 0.9014, 0.3983], ["O", 0.4833, 0.5168, 0.2621], ["O", 0.848, 0.5576, 0.6347], ["O", 0.2307, 0.1297, 0.2559], ["O", 0.7301, 0.8619, 0.9424], ["O", 0.0276, 0.5147, 0.7171], ["O", 0.142, 0.2587, 0.4989], ["O", 0.3506, 0.3206, 0.1393], ["O", 0.0512, 0.4144, 0.0345], ["Al", 0.8839, 0.0107, 0.7185], ["Al", 0.6994, 0.8555, 0.6379], ["Al", 0.8895, 0.8099, 0.8761], ["O", 0.1497, 0.8069, 0.1735], ["Al", 0.2721, 0.8977, 0.6131], ["O", 0.3777, 0.7341, 0.1193], ["O", 0.817, 0.691, 0.1742], ["O", 0.0558, 0.0302, 0.0855], ["O", 0.0027, 0.6066, 0.0825], ["O", 0.3376, 0.9485, 0.7448], ["O", 0.6581, 0.3209, 0.7536], ["O", 0.6176, 0.9321, 0.1005], ["Al", 0.0167, 0.2696, 0.0546], ["Al", 0.6477, 0.1722, 0.7201], ["O", 0.4236, 0.6244, 0.5945], ["O", 0.8261, 0.6489, 0.9096], ["Al", 0.522, 0.5352, 0.8988], ["Al", 0.5488, 0.4597, 0.3956], ["Al", 0.1994, 0.9625, 0.8217], ["Al", 0.065, 0.9838, 0.5137], ["B", 0.7198, 0.3689, 0.1414], ["B", 0.1911, 0.3731, 0.5072], ["O", 0.1282, 0.9021, 0.7017], ["O", 0.5799, 0.7273, 0.2767]]}, "structure_after_r2scan": {"lattice_angstrom": [[11.451, -0.115, -0.17], [-0.115, 11.761, 0.194], [-0.17, 0.194, 11.005]], "sites_fractional": [["O", 0.6236, 0.6602, 0.0476], ["O", 0.3712, 0.8857, 0.2959], ["B", 0.7104, 0.9502, 0.0244], ["O", 0.8235, 0.8573, 0.7291], ["Al", 0.7762, 0.6083, 0.0551], ["O", 0.2546, 0.4038, 0.6045], ["O", 0.9967, 0.7239, 0.786], ["Al", 0.4868, 0.2558, 0.4979], ["Al", 0.8603, 0.1867, 0.2843], ["O", 0.9822, 0.0669, 0.6057], ["O", 0.9575, 0.292, 0.6678], ["O", 0.3974, 0.4935, 0.7994], ["Al", 0.6089, 0.2276, 0.247], ["Al", 0.384, 0.4703, 0.6391], ["O", 0.5612, 0.0753, 0.8128], ["Al", 0.9092, 0.5698, 0.8116], ["O", 0.0193, 0.8448, 0.5174], ["B", 0.8622, 0.9316, 0.2763], ["O", 0.4023, 0.8391, 0.5053], ["Al", 0.152, 0.5618, 0.3248], ["O", 0.9438, 0.8456, 0.2834], ["O", 0.033, 0.6526, 0.3114], ["O", 0.7957, 0.0296, 0.0349], ["Al", 0.0669, 0.0895, 0.2318], ["O", 0.4696, 0.8434, 0.924], ["O", 0.8986, 0.0404, 0.26], ["Al", 0.3365, 0.7728, 0.9664], ["O", 0.4828, 0.4007, 0.547], ["O", 0.6816, 0.5144, 0.4509], ["O", 0.2724, 0.6652, 0.3567], ["O", 0.0277, 0.6405, 0.549], ["Al", 0.5285, 0.7092, 0.6713], ["Al", 0.4879, 0.9503, 0.8041], ["O", 0.5582, 0.8587, 0.7017], ["O", 0.758, 0.2738, 0.195], ["O", 0.4975, 0.1269, 0.2052], ["Al", 0.3502, 0.1668, 0.1663], ["Al", 0.2887, 0.7741, 0.2353], ["O", 0.7445, 0.9014, 0.2847], ["O", 0.8824, 0.2298, 0.4276], ["Al", 0.9749, 0.7277, 0.1712], ["O", 0.2202, 0.8748, 0.9474], ["Al", 0.9686, 0.7379, 0.4203], ["B", 0.2228, 0.1551, 0.9613], ["O", 0.163, 0.2475, 0.0107], ["O", 0.6588, 0.7127, 0.5932], ["Al", 0.6478, 0.0603, 0.4724], ["O", 0.4579, 0.5274, 0.0408], ["Al", 0.2147, 0.3872, 0.0624], ["O", 0.3209, 0.1196, 0.0197], ["Al", 0.3241, 0.7017, 0.5023], ["O", 0.5614, 0.3094, 0.3658], ["Al", 0.9849, 0.2156, 0.5437], ["Al", 0.9305, 0.0528, 0.973], ["O", 0.2333, 0.005, 0.5131], ["O", 0.5587, 0.6644, 0.8212], ["O", 0.6862, 0.1112, 0.3245], ["O", 0.5385, 0.9638, 0.3939], ["O", 0.2417, 0.4692, 0.9356], ["O", 0.8017, 0.1165, 0.7475], ["O", 0.9598, 0.9641, 0.8547], ["Al", 0.461, 0.4193, 0.1501], ["Al", 0.7295, 0.7476, 0.2898], ["O", 0.6361, 0.4515, 0.8748], ["O", 0.9893, 0.2184, 0.1888], ["O", 0.8158, 0.7104, 0.4246], ["Al", 0.2237, 0.1395, 0.4222], ["B", 0.9786, 0.5656, 0.6318], ["O", 0.3633, 0.193, 0.4498], ["O", 0.3068, 0.658, 0.8748], ["O", 0.1651, 0.5087, 0.1725], ["B", 0.3052, 0.5429, 0.8727], ["B", 0.059, 0.5131, 0.1017], ["O", 0.5895, 0.3448, 0.1289], ["Al", 0.6033, 0.9975, 0.2397], ["Al", 0.8709, 0.261, 0.7848], ["Al", 0.0771, 0.7646, 0.6547], ["O", 0.8422, 0.4224, 0.8461], ["O", 0.7653, 0.4646, 0.1019], ["O", 0.0746, 0.0738, 0.3913], ["O", 0.5941, 0.1639, 0.5716], ["B", 0.7245, 0.3955, 0.8341], ["O", 0.9288, 0.2031, 0.9314], ["O", 0.1559, 0.4447, 0.4184], ["Al", 0.1028, 0.8861, 0.0492], ["Al", 0.7525, 0.6147, 0.5297], ["O", 0.7386, 0.9743, 0.5551], ["Al", 0.51, 0.6431, 0.165], ["Al", 0.6034, 0.7665, 0.9336], ["O", 0.176, 0.1069, 0.8611], ["O", 0.9696, 0.8131, 0.0272], ["O", 0.2294, 0.7509, 0.6063], ["B", 0.4369, 0.8974, 0.3971], ["O", 0.4843, 0.5128, 0.2708], ["O", 0.8539, 0.5723, 0.6446], ["O", 0.2261, 0.1314, 0.2527], ["O", 0.7229, 0.8616, 0.9426], ["O", 0.0317, 0.5195, 0.73], ["O", 0.14, 0.2556, 0.5023], ["O", 0.341, 0.3263, 0.1456], ["O", 0.0461, 0.4127, 0.043], ["Al", 0.8843, 0.0006, 0.7088], ["Al", 0.701, 0.8529, 0.6363], ["Al", 0.8973, 0.8056, 0.8743], ["O", 0.1521, 0.8034, 0.1733], ["Al", 0.2816, 0.8982, 0.6114], ["O", 0.376, 0.7236, 0.1192], ["O", 0.8169, 0.6934, 0.177], ["O", 0.056, 0.0257, 0.0812], ["O", 0.9876, 0.598, 0.0858], ["O", 0.3446, 0.9539, 0.7457], ["O", 0.7077, 0.2928, 0.7769], ["O", 0.6131, 0.95, 0.0933], ["Al", 0.0124, 0.2699, 0.0417], ["Al", 0.655, 0.1562, 0.7296], ["O", 0.4236, 0.6189, 0.5913], ["O", 0.8233, 0.6543, 0.9079], ["Al", 0.5225, 0.535, 0.8982], ["Al", 0.5555, 0.4549, 0.4066], ["Al", 0.2069, 0.9723, 0.8186], ["Al", 0.0754, 0.9841, 0.5244], ["B", 0.7117, 0.3701, 0.1359], ["B", 0.184, 0.3693, 0.5107], ["O", 0.1355, 0.9096, 0.6944], ["O", 0.5818, 0.7217, 0.2778]]}, "run_times": ["r²SCAN and HSE06 on the channel's crystal in our DFT code (8 atoms): 41 s on 16 vCPUs (AMD EPYC).", "melt and quench of the insulator on the channel with PET-MAD, 10 runs (260 atoms): 678 to 2,804 s each on 16 vCPUs (AMD EPYC, Intel Xeon).", "r²SCAN relaxation of the stack in our DFT code, 10 runs (260 atoms): 197 to 382 s each on 16 vCPUs (AMD EPYC, Intel Xeon).", "melt, quench and vibrations of the glass with PET-MAD, on its energy's gradient, 6 runs (125 atoms): 3,114 to 3,451 s each on 4 vCPUs (Intel Xeon).", "r²SCAN relaxation of the glass in our DFT code, 6 runs (125 atoms): 137 to 640 s each on 16 vCPUs (AMD EPYC, Intel Xeon).", "levels of the glass in our DFT code, once with HSE06 and twice with dielectric-dependent PBE0, 6 runs (125 atoms): 153 to 411 s each on 16 vCPUs (AMD EPYC, Intel Xeon)."]}